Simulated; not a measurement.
{"defect": "a dangling bond on Ga, backed by three N", "passivant": "SH", "place": "0.8 Å into the Al₀.₂₅Ga₀.₇₅N from interface 1, the Ga face, (0001), of Al₀.₂₅Ga₀.₇₅N under Al₂O₃", "stack": "Al₂O₃ on Al₀.₂₅Ga₀.₇₅N(0001)", "series": ["one dangling bond's passivants (at H159, a dangling bond on Ga, backed by three N) in a stack of Al₂O₃ on Al₀.₂₅Ga₀.₇₅N(0001), by the passivant", "SH, at the dangling bond that H159 leaves in a stack of Al₂O₃ on Al₀.₂₅Ga₀.₇₅N(0001), and in stacks of the same bonding, by the channel's share of Al"], "model": "The clean cell has 285 atoms and is 11.5 × 11.5 Å in the plane. It repeats 13 Å of Al₀.₂₅Ga₀.₇₅N and 11 Å of amorphous Al₂O₃, with no vacuum. The cell is a periodic stack of 13 Å of Al₀.₂₅Ga₀.₇₅N(0001), at GaN's r²SCAN lattice in the plane, and 11 Å of amorphous Al₂O₃, of about 3.2 g/cm³. The alloy's Al atoms lie at random, while its band edges are those of an ordered crystal. The channel's two faces have 12 N–Al, 10 Ga–O, 4 Al–O, 3 N–H and 1 Ga–H bonds. The film has just enough oxygen to close every shell. The learned potentials NEP89 and PET-MAD melted the film and cooled it over about 110 ps, with restraints that kept the faces' chosen bonds, the layers and a small dipole, and hindered its crystallising. It was chosen from several such quenches for a clean gap and a weak field in the channel, in r²SCAN, as Al₂O₃ on GaN(0001), whose elements were then changed. r²SCAN made and undid 24 defects in it, to let it settle, and relaxed its atoms and its period. A real interface has many local structures, and this is only one model. The disorder of so small a cell leaves a built-in field of about 0.6 V/nm in the film, in HSE06, which shifts its levels with depth. The Al₂O₃ has partly ordered, following the crystal, with its O in five planes, so it is no true glass, though its band edges are taken as the glass's.", "method": "Plane-wave PAW DFT in our DFT code, with waves that fade out about a cutoff of 510 eV and end at 561, the one k-point (¼, ¼, ¼) and 0.01 eV of Gaussian smearing. The meta-GGA r²SCAN and the screened hybrid HSE06 each relaxed all the atoms, at a fixed lattice. The learned potential PET-MAD, which knows no charge, relaxed 12 starts of the bare defect and 50 with the passivant, and proposed their forms. Rough neutral single points, and then the relaxed states' orbitals, suggested which charges could be stable with the Fermi level between about -0.3 and 5.2 eV on HSE06's scale below. No charge past ±4 was tried, nor past ±2 in a cell that differs from the clean one only by an O atom or an added H. r²SCAN relaxed the likeliest forms, and any that were built by rule, with the charge +1, 0 or −1 when bare and +2, +1 or 0 with the passivant. In each charge that the passivated one held, it also relaxed any new form among the lowest two that another learned potential found from those forms and 32 or more distortions. For the passivated defect that search had two rounds, whose starts and forms are counted together, repeats included. The second had more and other distortions, and handed up to twice as many forms to r²SCAN. HSE06 relaxed the lowest of them, and further starts. Each charge's lowest state was then solved again with a free spin and a search for lower electronic states. A charge counts only if it stays at the defect, and its periodic images are removed by this study's own solution of Komsa and Pasquarello's model for layered dielectrics. The single points are only of the charges that HSE06 holds. So small a cell can't show a shallow level. A layer's band edges are calculated apart, in the same functional on a k-mesh, and lined up by the potential at its inner atoms. They are the bulk material's, and lack a thin layer's confinement, though a monolayer's are those of the lone sheet. A crystal's have r²SCAN's shift from spin–orbit coupling, which nothing else has, and a glass's lie in the tails of its bands. No energy has vibrations or temperature.", "known_errors": "Against 10 measured activation energies of H₂'s reaction with dangling bonds and of the H's loss, with zero-point terms, HSE06 was 0.35 eV off on average (16% of their size). That missed our marks, but beat predicting no change between like cases. The others' mean misses were: HISS 0.36 eV (17%), r²SCAN 0.39 eV (18%). At the Si and Ge of a channel, its barriers counted from H₂ in the gas were on average 0.33 eV too low (21%), and its energies to free an H atom 0.48 eV too high (18%). Some of the measured barriers count from H₂ dissolved in the oxide, which could move that first error by 0.1 eV (6%) either way. Those are all in Si, SiGe, SiC or SiO₂, and no other material's, passivant's or step's energy was checked. r²SCAN's anharmonic X–H stretches were on average 2.6% from 12 measured ones, some of them on free surfaces. That failed our check, as it did no better between like cases than predicting no change. Against 10 measured levels of dangling bonds at Si and SiC under SiO₂, HSE06 was 0.58 eV off on average (28% of the gap). That failed our check, as it did no better between like cases than predicting no change. On Si its +1/0 levels were on average 0.31 eV too low (28%), and its 0/−1 levels 0.13 eV too high (12%). On SiC those of a C adatom over a second-layer C, which may not be the measured centre, were 2.01 eV too high (62%). On the hollow site, which was tried afterwards, its +1/0 level was 0.43 eV too low (13%), and its 0/−1 level 0.92 eV too high (28%). Against 46 measured levels of main-group defects in bulk crystals, placed in the middle of such stacks' channels, HSE06 gave a value for 43, and was 0.13 eV off on average (7% of the gap). That missed our marks, but beat predicting no change between like cases. Against 24 measured levels of transition metals placed likewise, HSE06 was 0.18 eV off on average (13% of the gap). That passed our check. Against 9 measured levels in insulators, which are less surely assigned, HSE06 gave a value for 7, and was 0.54 eV off on average (8% of the insulator's calculated gap), mostly too low. That missed our marks, but beat predicting no change between like cases. Against 36 measured valence offsets at insulators, HSE06 was 0.73 eV off on average (36% of their size), mostly too low. That missed our marks, but beat predicting no change between like cases. HSE06's isotropic hyperfine couplings were a median of 22% from 9 measured ones. That missed our marks, but beat predicting no change between like cases. This stack's HSE06 barrier for holes from Al₀.₂₅Ga₀.₇₅N into amorphous Al₂O₃, at its (0001) face, is 0.77 eV (77%) under the median of 2 laboratories' measurements. This stack's HSE06 barrier for electrons from Al₀.₂₅Ga₀.₇₅N into amorphous Al₂O₃, at its (0001) face, is 0.64 eV (30%) under one laboratory's measurement. A 4×4 k-mesh moved r²SCAN's formation energies of seven defects by up to 0.03 eV (about 1%) in a stack on Si that is 12 Å wide, and a Si vacancy's by 0.18 eV (about 5%) in one of 11 Å. The search for forms had one round unless the method says two, and it can miss a lower one, above all in a glass. After one round, a harder search put some charge over 0.1 eV lower in r²SCAN in 18 of 70 random defects, by 0.55 eV on average (19% of those formation energies) and up to 1.3. After two, a third round did so in 8 of 50 others, by 0.47 eV on average (23% of those formation energies) and up to 1.0. A state with fewer than two unpaired electrons had our DFT code's light search for lower electronic states, and its standard one lowered none of 180 such states. In 139 defects, VASP's r²SCAN levels on the same structures differed by 0.02 eV on average (0.8% of the first layer's HSE06 gap). In 73 cases drawn at random, a wider search from another seed found a passivated form over 0.1 eV lower in r²SCAN for 21, by up to 3.44 eV (74% of its binding energy). In 69 cases, VASP's r²SCAN binding energy on the same structures differed by 0.03 eV on average (0.5%).", "notes": ["The stack was built round an H atom at this site, so a larger passivant may have less room than one that was there as the insulator grew.", "In each charge the search preferred forms in which the passivant stays as a cap on that atom. One with other bonds can be lower.", "In HSE06 the passivant isn't only a cap, as it also bonds to other atoms: in charge +2, O272; in charge +1, Al271. Such a charge's energies aren't those of one bond.", "In HSE06's charge +1 the group has come apart, as H287 has left it.", "Where a charge has rebonded, that goes into its binding and reaction energies too.", "With the passivant: In HSE06's charge +1 every held start rebonded, so that the defect left the site at which it was made, or spread into the glass. A level to a charge that stayed includes that rearrangement, which needn't be undone when the carrier returns.", "With the passivant: In r²SCAN charge +2 lies 1.09 eV lower, by its relaxation alone, once the defect has moved to a site nearby, which isn't counted here.", "With the passivant: In r²SCAN charge +1 lies 0.43 eV lower, by its relaxation alone, once the defect has moved to a site nearby, which isn't counted here.", "With the passivant: In charge +1 the atoms ended in different forms in HSE06 and r²SCAN, so part of their difference is one of structure.", "With the passivant: The defect may have further levels in its own layer's wider gap, since a charge whose orbital lies in the bands of Al₀.₂₅Ga₀.₇₅N can't be kept on it here.", "With the passivant: A level within about 1 eV of an edge of amorphous Al₂O₃ may be that of a carrier which the glass traps by itself, beside the defect.", "With the passivant: In charge +2 it lies 0.4 Å into the amorphous Al₂O₃ from interface 1, the Ga face, (0001), of Al₀.₂₅Ga₀.₇₅N under Al₂O₃.", "With the passivant: In charge +1 it lies 0.4 Å into the amorphous Al₂O₃ from interface 1, the Ga face, (0001), of Al₀.₂₅Ga₀.₇₅N under Al₂O₃.", "With the passivant: In charge 0 it lies 0.4 Å into the amorphous Al₂O₃ from interface 1, the Ga face, (0001), of Al₀.₂₅Ga₀.₇₅N under Al₂O₃."], "conventions": "Edges, levels and orbitals count from each functional's own valence edge of Al₀.₂₅Ga₀.₇₅N, where that layer comes nearest to the bare defect. A built-in field makes that edge vary with depth, which moves any energy that changes the charge. A binding energy is what it takes to remove the passivant, and a reaction energy is negative where passivation gives energy off. A solid element has its r²SCAN structure, a dense k-mesh, and no spin unless it's Cr, Mn, Fe, Co or Ni. An energy at an edge or at mid-gap has the Fermi level there in Al₀.₂₅Ga₀.₇₅N, and each defect in its lowest held charge. Atoms keep their numbers in the clean stack, added ones follow those, and z runs across the layers. Each near atom is at its periodic image nearest the defect, so a bond may cross the cell's edge. An IAO charge is an atom's charge in our DFT code's intrinsic atomic orbitals.", "band_edges_eV": {"HSE06": {"Al₀.₂₅Ga₀.₇₅N": {"valence": 0.0, "conduction": 3.71}, "amorphous Al₂O₃": {"valence": -0.22, "conduction": 5.21}}, "HISS": {"Al₀.₂₅Ga₀.₇₅N": {"valence": 0.0, "conduction": 4.6}, "amorphous Al₂O₃": {"valence": -0.44, "conduction": 6.06}}, "TASK": {"Al₀.₂₅Ga₀.₇₅N": {"valence": 0.0, "conduction": 3.67}, "amorphous Al₂O₃": {"valence": -0.07, "conduction": 6.04}}, "r²SCAN": {"Al₀.₂₅Ga₀.₇₅N": {"valence": 0.0, "conduction": 2.89}, "amorphous Al₂O₃": {"valence": 0.03, "conduction": 4.41}}, "G₀W₀ from HSE06, in the bulk crystal, on HSE06's scale, with no like correction to the defect's levels": {"known_error": "G₀W₀'s edges aren't shown to be better than the hybrids'. It has no vertex terms or vibrations, its gap of Si is 1.41 eV, or 26% over the 1.12 measured at room temperature, and a start from r²SCAN made seven crystals' gaps 6 to 15% narrower.", "Al₀.₂₅Ga₀.₇₅N": {"valence": -0.83, "conduction": 3.65}}}, "binding_energy_eV": {"against a free SH radical": {"with both in charge +1": {"HSE06": 0.14, "HISS": 0.16, "r²SCAN": -0.02}, "with both in charge 0": {"HSE06": 1.66, "HISS": 1.81, "r²SCAN": 1.81}, "at mid-gap": {"HSE06": 0.53, "HISS": 0.63, "r²SCAN": 0.95}, "at the conduction edge": {"HSE06": 1.37, "HISS": 1.2, "r²SCAN": 1.73}}}, "reaction_energy_at_mid-gap_eV": {"exchanging atoms with orthorhombic S₈ and H₂ molecules": {"HSE06": 0.82, "HISS": 0.61, "r²SCAN": 0.49}, "from H₂S, giving off 1/2 H₂": {"HSE06": 1.25, "HISS": 1.11, "r²SCAN": 0.77}}, "effect on the gap of Al₀.₂₅Ga₀.₇₅N": {"bare, it has a deep level in the gap; with the passivant, it has a deep level in the gap, with a charge that has rebonded": ["HSE06", "HISS", "TASK"], "bare, it has a deep level in the gap; with the passivant, it has a deep level in the gap": ["r²SCAN"]}, "lowest_held_charges_as_the_Fermi_level_rises_through_that_gap": {"bare": {"HSE06": ["+1", "0", "−1"], "HISS": ["+1", "0", "−1"], "TASK": ["+1", "0", "−1"], "r²SCAN": ["+1", "0", "−1"]}, "passivated": {"HSE06": ["+2", "+1", "0"], "HISS": ["+2", "+1", "0"], "TASK": ["+1", "0"], "r²SCAN": ["+2", "+1", "0"]}}, "charge_transition_levels_eV": {"bare": {"+1/0": {"HSE06": 3.0, "HISS": 3.48, "TASK": 2.52, "r²SCAN": 2.31}, "0/−1": {"HSE06": 3.42, "HISS": 3.99, "TASK": 3.13, "r²SCAN": 2.82}}, "passivated": {"+2/+1": {"HSE06": 0.65, "HISS": 1.11, "TASK": -0.01, "r²SCAN": 0.43}, "+1/0": {"HSE06": 1.47, "HISS": 1.83, "TASK": 0.77, "r²SCAN": 0.48}}}, "agreement_of_the_functionals": {"spread_of_the_binding_energy_at_mid-gap": "0.42 eV, or 79% of HSE06's binding energy", "all_give_the_reaction_with_the_elements_one_sign": true}, "bare_at_mid-gap_in_HSE06": [{"charge": "+1", "net_spin_moment_mu_B": 0, "atoms": [{"atom": "Ga144", "bonds_angstrom": {"N135": 1.883, "N126": 1.886, "N130": 1.888}, "bond_angles_degrees": [115.4, 118.8, 121.8], "iao_charge": 0.94, "iao_charge_in_the_clean_stack": 0.66}], "largest_move_of_a_host_atom_angstrom": {"within 5 Å": 0.38, "beyond": 0.18}, "included_correction_for_periodic_images_eV": 0.11}], "passivated_in_HSE06": [{"charge": "+2", "net_spin_moment_mu_B": 0, "atoms": [{"atom": "S286", "bonds_angstrom": {"H287": 1.352, "O272": 1.666, "Ga144": 2.509}, "bond_angles_degrees": [87.6, 96.5, 104.5], "iao_charge": 0.58}, {"atom": "H287", "bonds_angstrom": {"S286": 1.352}, "iao_charge": 0.12}, {"atom": "Ga144", "bonds_angstrom": {"N135": 1.901, "N126": 1.915, "N130": 1.915, "S286": 2.509}, "bond_angles_degrees": [89.7, 97.0, 113.5, 115.2, 116.0, 120.9], "iao_charge": 0.8, "iao_charge_in_the_clean_stack": 0.66}, {"atom": "Al173", "bonds_angstrom": {"O201": 1.794, "O265": 1.812, "O221": 1.814, "O172": 1.829}, "bond_angles_degrees": [100.5, 100.9, 103.1, 103.4, 116.4, 128.6], "iao_charge": 1.32, "iao_charge_in_the_clean_stack": 1.31}, {"atom": "O263", "bonds_angstrom": {"Al248": 1.755, "Al252": 1.763}, "bond_angles_degrees": [152.3], "iao_charge": -0.92, "iao_charge_in_the_clean_stack": -0.89}, {"atom": "Al271", "bonds_angstrom": {"O171": 1.706, "O284": 1.75, "O180": 1.775, "O256": 1.83}, "bond_angles_degrees": [88.7, 94.1, 101.4, 106.2, 107.0, 144.5], "iao_charge": 1.31, "iao_charge_in_the_clean_stack": 1.34}, {"atom": "O272", "bonds_angstrom": {"S286": 1.666, "Al199": 1.884, "Al186": 1.898}, "bond_angles_degrees": [115.7, 119.9, 124.3], "iao_charge": -0.73, "iao_charge_in_the_clean_stack": -0.89}], "new_bonds_angstrom": {"Ga144–S286": 2.51, "O272–S286": 1.67, "S286–H287": 1.35}, "broken_bonds_angstrom": {"Al173–O263": 2.64, "Al271–O272": 2.8}, "largest_move_of_a_host_atom_angstrom": {"within 5 Å": 0.69, "beyond": 0.29}, "localised_orbitals": [{"eV": 3.27, "spin": "both", "filling": 0.0, "share_on_the_near_atoms": 0.82, "largest_shares": {"S286": 0.37, "O272": 0.17, "H287": 0.07}}, {"eV": 4.75, "spin": "both", "filling": 0.0, "share_on_the_near_atoms": 0.75, "largest_shares": {"S286": 0.23, "Ga144": 0.17, "H287": 0.1, "N130": 0.05}}], "included_correction_for_periodic_images_eV": 0.43}, {"charge": "+1", "net_spin_moment_mu_B": 1, "atoms": [{"atom": "S286", "bonds_angstrom": {"Ga144": 2.252, "Al271": 2.667}, "bond_angles_degrees": [141.1], "iao_charge": -0.14}, {"atom": "H287", "bonds_angstrom": {"O165": 1.003}, "iao_charge": 0.36}, {"atom": "Ga144", "bonds_angstrom": {"N130": 1.939, "N135": 1.951, "N126": 1.957, "S286": 2.252}, "bond_angles_degrees": [90.6, 101.5, 109.2, 113.3, 117.0, 124.5], "iao_charge": 0.74, "iao_charge_in_the_clean_stack": 0.66}], "new_bonds_angstrom": {"Ga144–S286": 2.25, "O165–H287": 1.0, "Al271–S286": 2.67}, "largest_move_of_a_host_atom_angstrom": {"within 5 Å": 0.19, "beyond": 0.05}, "hirshfeld_spins": {"S286": 0.61, "O272": 0.19}, "hyperfine_couplings_MHz": [{"atom": "S286", "isotope": "S-33", "isotropic": 32.7, "principal_values": [-40.1, -39.0, 177.2]}, {"atom": "O272", "isotope": "O-17", "isotropic": -93.8, "principal_values": [-162.2, -59.7, -59.5]}, {"atom": "Ga144", "isotope": "Ga-69", "isotropic": -69.0, "principal_values": [-74.4, -68.9, -63.7]}, {"atom": "O162", "isotope": "O-17", "isotropic": -29.4, "principal_values": [-48.0, -20.1, -19.9]}], "localised_orbitals": [{"eV": -0.49, "spin": "down", "filling": 1.0, "share_on_the_near_atoms": 0.61, "largest_shares": {"S286": 0.34, "N135": 0.08}}, {"eV": 0.04, "spin": "up", "filling": 1.0, "share_on_the_near_atoms": 0.89, "largest_shares": {"S286": 0.48, "O272": 0.19, "O162": 0.08}}, {"eV": 2.55, "spin": "down", "filling": 0.0, "share_on_the_near_atoms": 0.91, "largest_shares": {"S286": 0.55, "O272": 0.17}}], "included_correction_for_periodic_images_eV": 0.1}, {"charge": "0", "net_spin_moment_mu_B": 0, "atoms": [{"atom": "S286", "bonds_angstrom": {"H287": 1.334, "Ga144": 2.216}, "bond_angles_degrees": [91.8], "iao_charge": -0.12}, {"atom": "H287", "bonds_angstrom": {"S286": 1.334}, "iao_charge": 0.11}, {"atom": "Ga144", "bonds_angstrom": {"N130": 1.946, "N126": 1.953, "N135": 1.957, "S286": 2.216}, "bond_angles_degrees": [92.2, 96.4, 108.9, 113.6, 119.3, 125.7], "iao_charge": 0.74, "iao_charge_in_the_clean_stack": 0.66}], "new_bonds_angstrom": {"Ga144–S286": 2.22, "S286–H287": 1.33}, "largest_move_of_a_host_atom_angstrom": {"within 5 Å": 0.36, "beyond": 0.08}, "localised_orbitals": [{"eV": 0.41, "spin": "both", "filling": 1.0, "share_on_the_near_atoms": 0.89, "largest_shares": {"S286": 0.49, "O272": 0.15}}], "included_correction_for_periodic_images_eV": 0.0, "near_atoms_angstrom": {"S286": [-0.53, -0.22, 0.63], "H287": [0.78, -0.29, 0.82], "Ga144": [-0.25, 0.51, -1.45], "N135": [1.19, -0.73, -1.92], "N126": [-2.09, 0.07, -1.93], "Ga150": [0.69, -2.49, -1.31], "O272": [0.36, 1.32, 2.59], "O165": [1.08, -2.71, 0.49], "N130": [0.28, 2.31, -1.96], "Ga136": [2.94, -0.32, -1.15], "O151": [3.16, -0.87, 0.68], "O162": [-2.88, -1.71, 0.39], "O176": [1.45, -1.4, 2.82], "Al271": [-1.39, 0.94, 3.09], "Al186": [1.74, 0.31, 3.1], "O171": [-2.94, 0.26, 2.53], "Al275": [2.54, -2.44, 1.65], "Ga120": [1.16, -0.74, -3.86], "Ga111": [-2.03, 0.04, -3.87], "N99": [-0.22, 0.56, -4.44], "Al115": [0.25, 2.31, -3.87]}}], "hydrogen's_vibrations_in_r²SCAN": {"charge": "0", "stretches_with_only_that_bond's_atoms_moving_per_cm": [{"bond": "S286–H287", "length_angstrom": 1.337, "with_H": {"harmonic": 2684, "anharmonic_fundamental": 2574}, "with_D": {"harmonic": 1927, "anharmonic_fundamental": 1871}}]}, "higher_forms_with_the_passivant": {"charge +2": {"r²SCAN": [{"eV_higher": 0.33, "net_spin_moment_mu_B": 0, "new_bonds_angstrom": {"N126–S286": 1.84, "Ga144–S286": 2.25, "S286–H287": 1.36}, "broken_bonds_angstrom": {"Ga111–N126": 2.84}}]}, "charge 0": {"r²SCAN": [{"eV_higher": 0.18, "net_spin_moment_mu_B": 0, "new_bonds_angstrom": {"Ga144–S286": 2.2, "S286–H287": 1.34}}]}}, "run_times": ["r²SCAN relaxation in our DFT code, 5 runs (284 to 285 atoms): 55 to 374 s each on 16 vCPUs (AMD EPYC, Intel Xeon).", "search of the defect's forms with the learned potential PET-MAD, 3 runs (284 to 286 atoms): 162 to 198 s each on 16 vCPUs (AMD EPYC, Intel Xeon).", "r²SCAN single point with a search for lower states in our DFT code, 4 runs (284 to 285 atoms): 111 to 289 s each on 16 vCPUs (AMD EPYC, Intel Xeon).", "r²SCAN rough single points on the proposed forms in our DFT code, 5 runs (284 to 286 atoms): 49 to 147 s each on 16 vCPUs (AMD EPYC, AMD EPYC 9755).", "HSE06 relaxation in our DFT code (285 atoms): 322 s on 16 vCPUs (AMD EPYC).", "HSE06 single point with a search for lower states in our DFT code, 4 runs (284 to 285 atoms): 36 to 44 s each on one H200.", "HSE06 relaxation in our DFT code, 3 runs (284 atoms): 21 to 24 s each on one H200.", "HISS single point with a search for lower states in our DFT code, 4 runs (284 to 285 atoms): 59 to 118 s each on one H200.", "TASK single point with a search for lower states in our DFT code, 4 runs (284 to 285 atoms): 131 to 244 s each on 16 vCPUs (AMD EPYC, Intel Xeon).", "r²SCAN relaxation in our DFT code, 18 runs (285 to 286 atoms): 11 to 33 s each on one H100.", "relaxations with a learned potential, and not DFT, 6 runs (286 atoms): 5 to 13 s each on one shared H100.", "r²SCAN single point with a search for lower states in our DFT code, 3 runs (286 atoms): 12 to 15 s each on one H100.", "HSE06 relaxation in our DFT code, 4 runs (286 atoms): 16 to 55 s each on one H100.", "HSE06 single point with a search for lower states in our DFT code, 3 runs (286 atoms): 36 to 42 s each on one H100.", "HISS single point with a search for lower states in our DFT code, 3 runs (286 atoms): 52 to 53 s each on one H100.", "TASK single point with a search for lower states in our DFT code, 3 runs (286 atoms): 13 to 15 s each on one H100.", "r²SCAN displacements of hydrogen in our DFT code (286 atoms): 355 s on 16 vCPUs (AMD EPYC 9755)."]}